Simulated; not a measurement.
{"material": "amorphous Ta₁O₁.₅₂N₀.₆₅ on monolayer WS₂", "family": "amorphous insulators on monolayer channels", "design": {"channel": "WS2", "host": "Ta", "guest": null, "share": 0.1, "nitrogen": 0.3}, "what": "one periodic stack of amorphous Ta₁O₁.₅₂N₀.₆₅ and monolayer WS₂, with two interfaces", "formula": "Ta35W12H8N23O57S24", "method": "A stack is periodic, with one perfect trigonal prismatic sheet of 12 formula units between the two faces of a film of the insulator. The film was melted and quenched alone by the learned potential PET-MAD, with every mass set to 25 u, and four hydrogens on each face, which extra anions balance (two H₂O in an oxide). Restraints kept it within 21 Å, the anions apart, and each hydrogen on an anion near its face. That potential, with D3's dispersion, laid the sheet on the film and set the stack's height. Then r²SCAN+rVV10 relaxed its atoms for up to about eight steps at Γ, and r²SCAN at one other k-point lined up the sheet and the film's middle by the potentials at their atoms. The insulator's edges are medians over 6 cells of the glass alone, which PET-MAD quenched and r²SCAN relaxed. They are from PBE0 with 1/ε∞ of exact exchange, in one snapshot of PET-MAD's zero-point and 300 K vibrations. The sheet is cut from the 2H crystal, as r²SCAN+rVV10 relaxes that. Its edges are the free sheet's in HSE06, each moved as spin–orbit coupling moves r²SCAN's. The code is our DFT code, but for the crystal, the spin–orbit shifts and the glass's ε∞, which are VASP's.", "check_against_measurements": {"summary": "This method failed its check, against 20 barriers for holes by photoemission on MoS₂ and WS₂ of one or more layers. A change of insulator was 1.31 eV off (root mean square), where 0.5 was allowed and predicting no change gives 1.28. The values were 1.0 eV off, and the worst, one each of TiO₂ and ZnO, 2.5 eV. Three changes of channel on silica were 0.95 eV off, against 0.57. Six conduction edges by internal photoemission were from 0.4 eV too low to 1.4 eV too high. These figures are from before hydrogen was tethered to the anions in the melt. The channel's gap, which the barrier for electrons subtracts, is unchecked, as are the density, the permittivity and the bonds.", "properties": {}}, "caveats": ["The barriers rest on the dipoles of the film's faces, which the potential and the assumed amount of hydrogen set, and the standard errors leave that out. The potential feels no long-range field, and nothing keeps a film unpolarised. So a stack's barriers are for the film's middle, between faces whose own can differ by 2 eV. An insulator that is grown on a sheet may meet it quite differently, and its screening of the sheet's gap isn't included.", "A stack has a gap if r²SCAN gives it over 0.3 eV at its one k-point. The others are averaged in, and the mean is unsound if they are the majority.", "By our own rule, a cell is partly crystallised if its cations' strongest Bragg peak is over half a perfect crystal's. Glassy ones have 0.15 to 0.4 of it, and some lie between.", "The hybrid's gaps of these glasses can miss those of real films by about 2 eV either way. Silica's is 9.9 eV against a measured 8.9 (Afanas'ev and Stesmans, 2000).", "The quick quench leaves defects in some films, such as molecules of water, or silicon with under four anions."], "this_stack": {"electron_barrier_ev": 0.485, "hole_barrier_ev": 1.237, "r2scan_gap_at_one_k_point_ev": 2.342}, "mean_of_all_stacks": {"electron_barrier_ev": 0.352, "hole_barrier_ev": 1.37, "percent_with_a_gap": 93.75}, "partly_crystallised": false, "strongest_bragg_peak_of_the_cations": 0.291, "closest_pair_across_without_hydrogen": {"atoms": "S–O", "angstrom": 2.97}, "hydrogens_on_no_anion": 0, "oxygens_with_two_or_more_hydrogens": 1, "quench_ps": 13.8, "structure_from_learned_potential": {"lattice_angstrom": [[10.97, 0.0, 0.0], [-5.485, 9.5, 0.0], [0.0, 0.0, 25.777]], "sites_fractional": [["W", 0.1675, 0.6726, 0.0553], ["S", 0.8342, 0.3383, 0.994], ["S", 0.8346, 0.3398, 0.1153], ["W", 0.3338, 0.0052, 0.0553], ["S", 0.0021, 0.6722, 0.994], ["S", 0.0008, 0.6721, 0.1154], ["W", 0.167, 0.1719, 0.0553], ["S", 0.8344, 0.8383, 0.994], ["S", 0.8345, 0.8386, 0.1153], ["W", 0.3351, 0.5062, 0.0557], ["S", 0.0016, 0.1725, 0.9943], ["S", 0.0003, 0.1718, 0.1156], ["W", 0.5011, 0.8381, 0.0547], ["S", 0.1679, 0.5052, 0.9955], ["S", 0.1674, 0.5059, 0.1158], ["W", 0.5012, 0.3393, 0.0553], ["S", 0.1685, 0.0062, 0.9945], ["S", 0.1672, 0.0052, 0.1156], ["W", 0.6678, 0.6716, 0.0547], ["S", 0.3337, 0.3399, 0.9956], ["S", 0.334, 0.3387, 0.116], ["W", 0.8349, 0.0052, 0.0546], ["S", 0.5004, 0.6714, 0.9943], ["S", 0.5021, 0.6731, 0.1156], ["W", 0.6689, 0.1727, 0.0549], ["S", 0.3346, 0.8393, 0.9948], ["S", 0.3352, 0.8392, 0.1156], ["W", 0.8344, 0.5052, 0.0546], ["S", 0.5013, 0.1714, 0.9953], ["S", 0.5009, 0.1724, 0.1152], ["W", 0.0009, 0.8383, 0.0547], ["S", 0.6667, 0.5043, 0.994], ["S", 0.668, 0.5054, 0.1155], ["W", 0.9999, 0.338, 0.0551], ["S", 0.6674, 0.0054, 0.9941], ["S", 0.6678, 0.0044, 0.1146], ["O", 0.6669, 0.1408, 0.3361], ["Ta", 0.4031, 0.1322, 0.8425], ["Ta", 0.3095, 0.158, 0.6193], ["O", 0.7638, 0.4094, 0.5103], ["O", 0.3802, 0.308, 0.3655], ["O", 0.9512, 0.4605, 0.6872], ["O", 0.0976, 0.7731, 0.8427], ["O", 0.272, 0.9804, 0.6527], ["N", 0.9496, 0.6895, 0.4818], ["O", 0.0784, 0.5746, 0.3871], ["N", 0.0938, 0.8357, 0.4006], ["Ta", 0.8678, 0.9031, 0.682], ["N", 0.2164, 0.0668, 0.8153], ["Ta", 0.0128, 0.1981, 0.5868], ["N", 0.8049, 0.4522, 0.4005], ["O", 0.1867, 0.5606, 0.5805], ["O", 0.9507, 0.6836, 0.7437], ["Ta", 0.0626, 0.2332, 0.3287], ["Ta", 0.6348, 0.7654, 0.3779], ["O", 0.2312, 0.8803, 0.4816], ["O", 0.2822, 0.6696, 0.4681], ["O", 0.0441, 0.1629, 0.845], ["N", 0.4102, 0.5723, 0.5246], ["Ta", 0.7396, 0.3182, 0.8268], ["O", 0.6227, 0.4885, 0.3165], ["Ta", 0.8003, 0.5328, 0.3319], ["O", 0.1299, 0.1327, 0.6247], ["N", 0.5959, 0.6044, 0.8225], ["Ta", 0.4148, 0.4361, 0.3113], ["O", 0.5791, 0.9016, 0.3776], ["O", 0.9431, 0.329, 0.3369], ["N", 0.4111, 0.4993, 0.7296], ["O", 0.7026, 0.2015, 0.6561], ["O", 0.7912, 0.5082, 0.8282], ["O", 0.9101, 0.3186, 0.8501], ["O", 0.2565, 0.6557, 0.8883], ["O", 0.4968, 0.8901, 0.6466], ["O", 0.9972, 0.6725, 0.5902], ["N", 0.1318, 0.2999, 0.5323], ["Ta", 0.0673, 0.3582, 0.8078], ["O", 0.6251, 0.8664, 0.5586], ["O", 0.9459, 0.9523, 0.4263], ["O", 0.8633, 0.8212, 0.6187], ["O", 0.8191, 0.422, 0.28], ["O", 0.5041, 0.9315, 0.4661], ["O", 0.0263, 0.9582, 0.7225], ["O", 0.0788, 0.0628, 0.3313], ["O", 0.2423, 0.1338, 0.4561], ["O", 0.3856, 0.9483, 0.8495], ["Ta", 0.3564, 0.697, 0.6174], ["N", 0.5738, 0.1054, 0.5661], ["O", 0.4047, 0.3266, 0.5754], ["O", 0.4977, 0.0578, 0.7258], ["Ta", 0.9705, 0.8789, 0.3591], ["Ta", 0.2607, 0.7589, 0.8297], ["O", 0.0291, 0.3237, 0.6361], ["O", 0.3743, 0.8202, 0.555], ["O", 0.6668, 0.4778, 0.7264], ["Ta", 0.8769, 0.2605, 0.6923], ["O", 0.4482, 0.2514, 0.6714], ["O", 0.4839, 0.6209, 0.3413], ["Ta", 0.9561, 0.3715, 0.4104], ["O", 0.6118, 0.2038, 0.8762], ["Ta", 0.6787, 0.0334, 0.6066], ["Ta", 0.116, 0.6918, 0.4454], ["N", 0.2467, 0.6912, 0.6752], ["Ta", 0.7201, 0.2255, 0.5113], ["N", 0.4709, 0.608, 0.6277], ["Ta", 0.4228, 0.2356, 0.427], ["O", 0.0118, 0.9295, 0.5335], ["Ta", 0.0769, 0.6205, 0.7247], ["O", 0.0719, 0.2868, 0.4036], ["O", 0.0328, 0.4706, 0.4772], ["N", 0.7765, 0.1998, 0.4391], ["O", 0.4492, 0.4061, 0.2406], ["O", 0.9276, 0.7208, 0.3129], ["O", 0.7898, 0.8671, 0.3356], ["N", 0.7665, 0.2725, 0.7541], ["O", 0.2969, 0.061, 0.5567], ["Ta", 0.418, 0.5638, 0.7966], ["O", 0.6143, 0.7586, 0.4522], ["Ta", 0.2015, 0.4915, 0.5176], ["O", 0.4059, 0.7307, 0.7944], ["Ta", 0.3494, 0.9021, 0.695], ["Ta", 0.5904, 0.0718, 0.4059], ["O", 0.5468, 0.4195, 0.4528], ["N", 0.8286, 0.1538, 0.5551], ["N", 0.5313, 0.2606, 0.7909], ["Ta", 0.087, 0.9455, 0.4654], ["N", 0.526, 0.1622, 0.4724], ["Ta", 0.786, 0.2315, 0.2817], ["N", 0.2216, 0.3748, 0.2984], ["Ta", 0.4093, 0.0014, 0.5224], ["Ta", 0.5279, 0.5192, 0.572], ["N", 0.6702, 0.1719, 0.2191], ["Ta", 0.0837, 0.8892, 0.7872], ["Ta", 0.7561, 0.5431, 0.4546], ["O", 0.8917, 0.8211, 0.813], ["O", 0.6482, 0.5212, 0.6258], ["O", 0.0083, 0.2586, 0.7459], ["O", 0.7024, 0.6133, 0.5287], ["Ta", 0.759, 0.6395, 0.7871], ["Ta", 0.5753, 0.5717, 0.6879], ["O", 0.4499, 0.1136, 0.3806], ["O", 0.758, 0.6699, 0.3985], ["N", 0.2236, 0.8341, 0.7546], ["Ta", 0.901, 0.7347, 0.5579], ["N", 0.8314, 0.054, 0.6596], ["N", 0.7159, 0.7477, 0.7187], ["O", 0.3843, 0.2358, 0.8981], ["O", 0.2534, 0.4154, 0.831], ["N", 0.1155, 0.5465, 0.7854], ["N", 0.9143, 0.1571, 0.2708], ["Ta", 0.4963, 0.7694, 0.5026], ["Ta", 0.5939, 0.2641, 0.7227], ["H", 0.6434, 0.086, 0.1967], ["H", 0.3757, 0.3747, 0.2149], ["H", 0.9061, 0.0843, 0.2448], ["H", 0.6312, 0.2291, 0.2023], ["H", 0.2076, 0.5987, 0.918], ["H", 0.1169, 0.1349, 0.8357], ["H", 0.4686, 0.2965, 0.9172], ["H", 0.9545, 0.0766, 0.8456]]}, "structure_after_r2scan": {"lattice_angstrom": [[10.97, 0.0, 0.0], [-5.485, 9.5, 0.0], [0.0, 0.0, 25.777]], "sites_fractional": [["W", 0.133, 0.6631, 0.053], ["S", 0.7997, 0.3286, 0.992], ["S", 0.8009, 0.331, 0.1136], ["W", 0.2997, 0.9958, 0.0535], ["S", 0.9669, 0.6629, 0.9916], ["S", 0.9661, 0.6628, 0.1136], ["W", 0.1329, 0.1626, 0.0532], ["S", 0.7999, 0.8292, 0.9917], ["S", 0.7998, 0.8289, 0.1135], ["W", 0.3003, 0.4965, 0.0535], ["S", 0.9667, 0.1625, 0.992], ["S", 0.9657, 0.162, 0.114], ["W", 0.4665, 0.8292, 0.0528], ["S", 0.133, 0.4955, 0.9926], ["S", 0.1328, 0.4962, 0.114], ["W", 0.4664, 0.3291, 0.0532], ["S", 0.1341, 0.9969, 0.992], ["S", 0.1323, 0.9954, 0.114], ["W", 0.6331, 0.6625, 0.0526], ["S", 0.2992, 0.33, 0.9928], ["S", 0.2999, 0.3293, 0.1143], ["W", 0.7998, 0.9956, 0.0527], ["S", 0.4661, 0.6624, 0.9919], ["S", 0.4675, 0.6633, 0.1139], ["W", 0.6337, 0.1623, 0.0533], ["S", 0.2999, 0.8303, 0.9922], ["S", 0.2999, 0.8289, 0.114], ["W", 0.8001, 0.4963, 0.0525], ["S", 0.4672, 0.1615, 0.9932], ["S", 0.4665, 0.1627, 0.1143], ["W", 0.9666, 0.8293, 0.0526], ["S", 0.6325, 0.4951, 0.9917], ["S", 0.6338, 0.4965, 0.1136], ["W", 0.9663, 0.3288, 0.053], ["S", 0.6331, 0.9961, 0.9918], ["S", 0.6333, 0.9947, 0.1137], ["O", 0.684, 0.1406, 0.3375], ["Ta", 0.4129, 0.1398, 0.8451], ["Ta", 0.3204, 0.1597, 0.6192], ["O", 0.7756, 0.4126, 0.5111], ["O", 0.3848, 0.3092, 0.3667], ["O", 0.9607, 0.467, 0.6841], ["O", 0.1088, 0.7729, 0.8427], ["O", 0.2854, 0.9826, 0.6528], ["N", 0.9641, 0.697, 0.4831], ["O", 0.0998, 0.5744, 0.3878], ["N", 0.1036, 0.8336, 0.3994], ["Ta", 0.8804, 0.9069, 0.683], ["N", 0.224, 0.0645, 0.8178], ["Ta", 0.0235, 0.1983, 0.5876], ["N", 0.8256, 0.4614, 0.4023], ["O", 0.1943, 0.5625, 0.5813], ["O", 0.957, 0.6821, 0.7445], ["Ta", 0.075, 0.237, 0.329], ["Ta", 0.6454, 0.7702, 0.3786], ["O", 0.2459, 0.883, 0.4797], ["O", 0.2965, 0.6728, 0.4688], ["O", 0.0502, 0.1657, 0.8466], ["N", 0.4208, 0.5749, 0.5259], ["Ta", 0.7479, 0.3224, 0.828], ["O", 0.6294, 0.475, 0.3197], ["Ta", 0.8122, 0.5391, 0.3337], ["O", 0.1403, 0.1336, 0.6261], ["N", 0.5999, 0.6057, 0.8225], ["Ta", 0.4261, 0.439, 0.3116], ["O", 0.5819, 0.8998, 0.3787], ["O", 0.9537, 0.3288, 0.3387], ["N", 0.4186, 0.5021, 0.7296], ["O", 0.7154, 0.2018, 0.6559], ["O", 0.7974, 0.511, 0.8308], ["O", 0.9185, 0.3234, 0.8503], ["O", 0.2721, 0.6562, 0.8856], ["O", 0.5076, 0.8921, 0.6462], ["O", 0.0131, 0.6816, 0.5925], ["N", 0.1425, 0.303, 0.5335], ["Ta", 0.0733, 0.3583, 0.8069], ["O", 0.638, 0.8675, 0.5593], ["O", 0.9599, 0.952, 0.4261], ["O", 0.8725, 0.8241, 0.6198], ["O", 0.8402, 0.4314, 0.2826], ["O", 0.5189, 0.9335, 0.4676], ["O", 0.0386, 0.9603, 0.7237], ["O", 0.0924, 0.0671, 0.3299], ["O", 0.2536, 0.132, 0.4555], ["O", 0.3951, 0.9535, 0.852], ["Ta", 0.3671, 0.6978, 0.6173], ["N", 0.5842, 0.1087, 0.5673], ["O", 0.416, 0.3274, 0.575], ["O", 0.5099, 0.0612, 0.726], ["Ta", 0.9845, 0.8837, 0.358], ["Ta", 0.2765, 0.7684, 0.8287], ["O", 0.0415, 0.3247, 0.6368], ["O", 0.3863, 0.8223, 0.555], ["O", 0.6727, 0.4812, 0.7288], ["Ta", 0.8897, 0.2696, 0.6923], ["O", 0.4606, 0.2544, 0.6709], ["O", 0.4996, 0.6248, 0.3404], ["Ta", 0.9732, 0.3751, 0.4114], ["O", 0.6182, 0.2099, 0.8774], ["Ta", 0.6909, 0.0356, 0.6076], ["Ta", 0.1286, 0.6938, 0.4453], ["N", 0.2594, 0.6929, 0.6756], ["Ta", 0.7305, 0.2287, 0.5119], ["N", 0.482, 0.6096, 0.6285], ["Ta", 0.4336, 0.2383, 0.4261], ["O", 0.0219, 0.9336, 0.5339], ["Ta", 0.0866, 0.6237, 0.7243], ["O", 0.0865, 0.2891, 0.4046], ["O", 0.0449, 0.4772, 0.4786], ["N", 0.7882, 0.2043, 0.4392], ["O", 0.4619, 0.4124, 0.241], ["O", 0.9321, 0.7266, 0.311], ["O", 0.8037, 0.8775, 0.3389], ["N", 0.7783, 0.2843, 0.754], ["O", 0.3062, 0.061, 0.5566], ["Ta", 0.4233, 0.5687, 0.7962], ["O", 0.629, 0.7597, 0.4528], ["Ta", 0.2126, 0.4952, 0.5187], ["O", 0.4191, 0.7401, 0.7917], ["Ta", 0.3622, 0.905, 0.6954], ["Ta", 0.6011, 0.0744, 0.4079], ["O", 0.5601, 0.4215, 0.4527], ["N", 0.8389, 0.1566, 0.5558], ["N", 0.5359, 0.2613, 0.7915], ["Ta", 0.0979, 0.943, 0.4665], ["N", 0.5381, 0.1625, 0.4725], ["Ta", 0.7951, 0.2367, 0.2829], ["N", 0.2345, 0.3806, 0.2992], ["Ta", 0.4219, 0.0041, 0.5234], ["Ta", 0.54, 0.5204, 0.5729], ["N", 0.657, 0.1583, 0.2264], ["Ta", 0.0914, 0.8892, 0.7883], ["Ta", 0.7684, 0.5468, 0.4551], ["O", 0.8997, 0.8219, 0.8148], ["O", 0.6558, 0.5207, 0.6272], ["O", 0.0113, 0.2531, 0.746], ["O", 0.7151, 0.617, 0.53], ["Ta", 0.7652, 0.6416, 0.7889], ["Ta", 0.5846, 0.5758, 0.6893], ["O", 0.4684, 0.1235, 0.3791], ["O", 0.7678, 0.6673, 0.3972], ["N", 0.2318, 0.8351, 0.7541], ["Ta", 0.9146, 0.7391, 0.5592], ["N", 0.8413, 0.0569, 0.66], ["N", 0.7284, 0.7522, 0.7197], ["O", 0.3926, 0.2547, 0.8957], ["O", 0.2593, 0.4149, 0.829], ["N", 0.1238, 0.5468, 0.784], ["N", 0.9301, 0.1694, 0.2703], ["Ta", 0.511, 0.7719, 0.5033], ["Ta", 0.602, 0.2678, 0.724], ["H", 0.5643, 0.0659, 0.2285], ["H", 0.3867, 0.3822, 0.216], ["H", 0.9209, 0.0992, 0.2428], ["H", 0.6604, 0.2067, 0.1924], ["H", 0.205, 0.5888, 0.9097], ["H", 0.1233, 0.1388, 0.8381], ["H", 0.4763, 0.3357, 0.9089], ["H", 0.9613, 0.0788, 0.8486]]}, "definitions": "The barrier for holes is the channel's valence edge less the insulator's, and that for electrons is the insulator's conduction edge less the channel's. By our own rule, the glass's valence edge passes over one filled level for every 20 anions, which in oxides usually puts it 0.2 to 0.7 eV under the highest, and with nitrogen can put it further. Its conduction edge passes over up to as many empty levels that are spread over fewer than ten atoms.", "run_times": ["r²SCAN and HSE06 on the channel in our DFT code, 2 runs (3 to 12 atoms): 22 to 28 s each on 16 vCPUs (AMD EPYC, Intel Xeon).", "melt, quench and vibrations of the glass with PET-MAD, 6 runs (98 atoms): 1,614 to 2,679 s each on 4 vCPUs (AMD EPYC).", "r²SCAN relaxation of the glass in our DFT code, 6 runs (98 atoms): 198 to 735 s each on 16 vCPUs (AMD EPYC, Intel Xeon).", "levels of the glass in our DFT code, once with HSE06 and twice with dielectric-dependent PBE0, 6 runs (98 atoms): 195 to 745 s each on 16 vCPUs (AMD EPYC, Intel Xeon).", "melt and quench of the film with PET-MAD, 16 runs (123 atoms): 758 to 1,588 s each on 4 vCPUs (AMD EPYC, Intel Xeon).", "relaxation of the sheet on the film with PET-MAD and D3, 16 runs (159 atoms): 394 to 850 s each on 4 vCPUs (AMD EPYC).", "r²SCAN+rVV10 relaxation of the stack in our DFT code, 16 runs (159 atoms): 65 to 142 s each on 16 vCPUs (AMD EPYC, Intel Xeon)."]}